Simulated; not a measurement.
{"formula": "VWRuPt", "space_group": "Pmmm", "property": "Bader charges", "method": {"name": "r²SCAN, with Bader's analysis of the density", "program": "our DFT code", "known_error": "In our tests on over 100 crystals, our DFT code's and VASP's mean charges of an element differed by 0.01 e in the median, and by about 0.3 e at most, in perchlorates, where our DFT code's match a calculation with all the electrons."}, "notes": ["A Bader charge is not an oxidation state: in a salt it's usually smaller, and in an alloy it also counts how the atoms share the space.", "Our own script averages the atoms' charges, and gives any maximum of the density on a bond between two like atoms of a non-metal or metalloid to those atoms.", "Electrons between the atoms, as in an electride, count as an atom's unless the density has a maximum there.", "The values leave out spin–orbit coupling."], "values": {"mean_charges_e": {"V": 1.14, "W": 0.65, "Ru": -0.49, "Pt": -1.29}, "mean_basin_volumes_Å3": {"V": 9.3, "W": 14.4, "Ru": 15.4, "Pt": 18.2}}, "structure": {"cell": {"a": 3.814, "b": 3.819, "c": 3.934}, "sites": [["V", "1a", 0, 0, 0], ["W", "1d", 0.5, 0, 0.5], ["Ru", "1g", 0, 0.5, 0.5], ["Pt", "1f", 0.5, 0.5, 0]], "relaxed_in": "r²SCAN", "starting_structure": "a calculated one from the Alexandria database"}, "ground_state": {"method": "r²SCAN", "program": "our DFT code", "energy_above_hull_meV_per_atom": 84, "magnetic_order": "none"}, "run_times": {"this_property": ["Our DFT code, r²SCAN single point with Bader charges (4 atoms, 3,718 k-points): 67 s on 4 vCPUs (Intel Xeon)."]}}